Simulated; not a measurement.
{"material": "amorphous SnO₂", "defect": "W in place of Sn", "method": "These results are calculated by density functional theory, in the hybrid HSE06 unless a key names another functional. The film is modelled by 6 periodic cells, with no surface, which were chosen from 8 for a low energy and a wide gap. First the learned potential PET-MAD-S 1.6 quenched them from the melt at about 60 K/ps, with springs to keep hot anions from pairing. r²SCAN then aged each by keeping whichever of over 100 local disturbances lowered it, and r²SCAN+rVV10 relaxed it to zero stress. Plain r²SCAN then relaxed its atoms once more. Each site is a random Sn atom of a cell. The film only relaxes about the defect, and isn't melted or annealed with it, so an impurity that was there during growth may be bonded otherwise. Our plane-wave PAW DFT code relaxed each charge at fixed volume and spin, first in r²SCAN (500 eV) from distorted starts and from the neighbouring charges' structures, and then in HSE06 (450 eV) from the best of those, at the k-point (¼, ¼, ¼), with Γ too for the band edges. Spin–orbit coupling and zero-point motion are left out. Charged cells have Kumagai and Oba's correction, and vertical levels that of Gake et al., both in our own code, with the film's dielectric constants from perturbation theory in r²SCAN, at Γ in one to three of its cells.", "known_error": "In our tests, mostly on vacancies, H and main-group guests in oxides and nitrides, a site's thermodynamic level in HSE06 moved by 0.05 eV in VASP at the same structures (root mean square), by 0.2 in a cell four times as large, and by 0.2 with 60% more starts, which moved a mean of six sites by 0.1. Most hardly moved, and a few by 1 eV or more. Those starts moved HSE06's vertical levels by 0.4 eV, and formation energies in both HSE06 and r²SCAN by 0.2, apart from two sites in Si₃N₄. Where we compared them, HSE06's gaps of such cells lay from about 1.5 eV under measured ones (SiO₂ and AlN) to about 1 over (Nb₂O₅), so whether a level near an edge is in a real film's gap isn't settled.", "check_against_measurements": "In HSE06, eleven vertical levels in amorphous oxides were 0.9 eV from measured absorption, photoemission and detrapping energies (root mean square), which misses our bar of 0.6, though an absorption also has the attraction that these leave out. The error in a change was 1.2 eV, against 2.1 for predicting none. HSE06's thermodynamic levels in two silicate glasses failed against redox potentials in melts: under 80% of pairs were in order, and changes were worse than predicting none. A melt compensates each charge and these cells don't, and the errors follow the defect's charge, by about 1 eV for each unit.", "definitions": "A level is the Fermi level at which two relaxed charges are equal in energy, whatever barrier lies between them. A vertical level keeps the atoms of its first charge, and has no attraction between electron and hole. Each method's edges are its own highest filled and lowest empty levels of the same cell with nothing added. They can be tail states, and they and the film's own traps can lie on the miscoordinated atoms that a fast quench leaves. U is the level at which a charge gains an electron less that at which it loses one. It is given only at sites where every carrier is on or beside the defect, and the spin on the W changes in both steps with no bond between anions made or broken, so its mean needn't be the difference of the mean levels. A carrier counts as spread if under about half of it lies in a sphere of 15 atoms' volume. So small a cell can't hold a shallow, hydrogen-like state. A state with no unpaired electron is spin-restricted. Each method has its own state of each charge, which is the lowest that it found, except that one with a spread carrier has to be 0.7 eV lower to count, and one with a carrier trapped elsewhere 0.5 eV. Charges that weren't tried can be lower, as the film itself can trap further carriers. A bond is any contact within 0.45 Å of the covalent radii's sum that no third atom bridges at over 80°. Formation energies have the Fermi level at the method's own valence edge, and exchange atoms with bcc W and grey Sn. They leave out what the glass itself gained, where undoing the defect shows a gain. If the W held all the change, its formal valence would be the charge plus 4. An atom's spin or share is that in its Voronoi cell.", "charges_tried": ["+2", "+1", "0", "−1"], "site": "5 of 6", "place_angstrom": [-0.12, -0.47, 9.06], "bonds_of_the_Sn_that_was_there_in_r2scan": "O at 1.99, O at 2.03, O at 2.06, O at 2.08, O at 2.10, O at 2.13 Å", "the_host_cells_atoms_by_number_of_bonds_in_r2scan": {"O": {"2": 4, "3": 64, "4": 2}, "Sn": {"5": 5, "6": 27, "7": 3}}, "structure_before_relaxing_made_from_the_r2scan_host": {"lattice_angstrom": [[10.999, 0.039, -0.393], [0.041, 11.011, -0.173], [-0.396, -0.174, 11.246]], "positions_angstrom": {"O1": [5.16, 1.58, 5.37], "O2": [10.56, 9.31, 7.0], "O3": [10.29, 1.19, 9.83], "O4": [6.79, 6.01, 6.12], "O5": [5.64, 6.59, 3.9], "O6": [10.06, 11.08, 2.39], "O7": [3.19, 2.37, 7.11], "O8": [4.18, -0.29, 0.01], "O9": [5.4, 4.5, 10.66], "O10": [1.7, 9.64, 9.45], "O11": [12.05, 3.11, 1.48], "O12": [3.47, 4.23, 0.75], "O13": [0.71, -0.47, 5.61], "O14": [5.01, 7.01, 1.04], "O15": [10.18, 3.04, 3.73], "O16": [3.31, -0.36, 6.26], "O17": [2.47, 1.65, 10.65], "O18": [0.28, 3.88, 10.77], "O19": [10.92, 8.22, 2.92], "O20": [6.05, 0.03, 3.62], "O21": [4.63, 1.61, 9.23], "O22": [2.58, 7.55, 3.49], "O23": [3.5, 5.84, 5.89], "O24": [7.61, 5.75, 9.21], "O25": [5.0, 4.12, 6.96], "O26": [7.13, 2.93, 7.79], "O27": [7.72, 1.89, 2.9], "O28": [1.8, 4.01, 5.3], "O29": [8.83, 4.14, 5.63], "O30": [1.65, 6.18, 11.36], "O31": [4.66, 9.42, 1.79], "O32": [8.1, 6.83, 0.45], "O33": [9.49, 3.71, 8.27], "O34": [7.95, 8.96, 8.23], "O35": [3.22, 4.44, 9.3], "O36": [4.24, 3.69, 3.84], "O37": [2.08, 5.08, 2.97], "O38": [7.77, 4.01, 1.56], "O39": [9.13, 8.02, 5.48], "O40": [1.6, 7.79, 5.93], "O41": [6.19, 11.22, 7.11], "O42": [0.93, 4.31, 7.7], "O43": [1.56, 1.57, 4.4], "O44": [6.83, 9.16, 5.61], "O45": [9.15, 0.39, 7.73], "O46": [7.7, 10.98, 0.9], "O47": [7.83, 8.57, 2.98], "O48": [0.97, 6.83, 8.59], "O49": [8.4, 6.04, 3.49], "O50": [4.33, 9.01, 4.5], "O51": [-0.01, 5.86, 5.43], "O52": [10.19, 6.53, 10.22], "O53": [1.21, 0.37, 1.1], "O54": [1.89, 8.91, 0.87], "O55": [4.59, 9.71, 8.84], "O56": [9.59, 6.15, 7.47], "O57": [-0.06, 1.91, 6.45], "O58": [7.27, 0.79, 9.9], "O59": [8.19, 2.99, 10.65], "O60": [1.47, 0.69, 8.34], "O61": [5.68, 2.21, 1.03], "O62": [6.97, 8.93, -0.85], "O63": [1.99, 10.18, 3.09], "O64": [9.65, 8.79, 0.7], "O65": [3.67, 1.5, 2.64], "O66": [10.3, 5.55, 1.67], "O67": [3.43, 7.5, 10.03], "O68": [6.59, 3.73, 4.27], "O69": [8.82, 11.02, 4.71], "O70": [10.29, 9.07, 9.7], "Sn71": [8.4, 3.98, 3.48], "Sn72": [6.51, 10.19, 8.89], "Sn73": [2.29, 9.3, 4.84], "Sn74": [1.85, 6.11, 4.68], "Sn75": [5.34, 10.54, 5.31], "Sn76": [7.97, 4.87, 7.37], "Sn77": [5.09, 8.84, -0.18], "Sn78": [0.31, 9.62, 1.94], "Sn79": [-0.17, 5.15, 9.22], "Sn80": [7.42, 7.38, 4.67], "Sn81": [8.59, 1.99, 8.88], "Sn82": [2.4, 3.07, 3.42], "Sn83": [10.82, 3.91, 5.6], "Sn84": [3.07, -0.22, 1.71], "Sn85": [10.83, 7.4, 6.47], "Sn86": [3.59, 5.68, 10.91], "Sn87": [5.25, 4.98, 5.13], "Sn88": [5.58, 2.09, 3.35], "Sn89": [7.99, 10.62, 2.82], "Sn90": [7.33, 4.84, 11.03], "Sn91": [1.1, 7.9, 10.33], "Sn92": [2.93, 4.38, 7.31], "Sn93": [3.11, 0.05, 9.41], "Sn94": [8.58, 7.84, 10.12], "Sn95": [8.66, 9.8, 6.38], "Sn96": [4.52, 3.03, -0.44], "Sn97": [9.34, 7.26, 2.1], "Sn98": [-0.47, 0.97, 4.65], "Sn99": [4.43, 7.76, 2.85], "Sn100": [1.85, 1.08, 6.4], "Sn101": [1.06, 2.13, 0.14], "Sn102": [5.31, 2.14, 7.32], "Sn103": [7.63, 1.91, 0.76], "Sn104": [12.01, 5.13, 0.87], "W105": [-0.12, -0.47, 9.06]}}, "gap_in_hse06_ev": 2.3, "gap_in_r2scan_ev": 1.23, "levels": [{"charges": "+2/+1", "above_valence_edge_in_hse06_ev": 2.76, "below_conduction_edge_in_hse06_ev": -0.47, "notes_on_hse06": ["Here it lies above the conduction edge, so charge +1 is at best metastable."]}, {"charges": "+1/0", "above_valence_edge_in_hse06_ev": null, "below_conduction_edge_in_hse06_ev": null, "notes_on_hse06": ["Here there is no value, as a carrier is spread over the cell at charge 0."]}, {"charges": "0/−1", "above_valence_edge_in_hse06_ev": null, "below_conduction_edge_in_hse06_ev": null, "notes_on_hse06": ["Here there is no value, as a carrier is spread over the cell at charge 0 and −1."]}], "vertical_levels": [{"from_charge": "+1", "to_charge": "+2", "above_valence_edge_in_hse06_ev": 1.83, "below_conduction_edge_in_hse06_ev": 0.47}], "states_in_hse06": [{"charge": "+2", "unpaired_electrons": 0, "lowest_of_the_charges_tried_at_fermi_levels": "throughout the gap", "formation_energy_in_r2scan_ev": -4.97, "correction_included_in_hse06_ev": 0.47, "bonds_of_the_added_W": "O at 1.72, O at 1.86, O at 1.97, O at 1.99, O at 2.00, O at 2.05 Å", "unpaired_electrons_tried_in_either_method": [0], "starts": {"HSE06": 1, "r²SCAN": 6}, "largest_force_ev_per_angstrom": 0.028, "relaxed_positions_of_atoms_that_moved_over_0.15_angstrom": {"O2": [10.55, 9.38, 7.15], "O3": [10.44, 1.3, 9.58], "O10": [1.62, 9.63, 9.32], "O19": [10.87, 8.22, 2.77], "O52": [10.25, 6.88, 9.98], "O64": [9.59, 8.77, 0.54], "O66": [10.21, 5.62, 1.35], "O70": [10.36, 9.69, 9.79], "Sn94": [8.36, 7.71, 10.09]}}, {"charge": "+1", "unpaired_electrons": 1, "carriers": "on or beside the defect", "correction_included_in_hse06_ev": 0.12, "bonds_of_the_added_W": "O at 1.73, O at 1.94, O at 2.01, O at 2.04, O at 2.04, O at 2.09 Å", "atoms_with_most_spin": [{"atom": "W105", "spin": 0.69}], "other_minima": [{"uncorrected_energy_over_this_in_hse06_ev": -0.12, "unpaired_electrons": 1, "carriers": "some spread over the cell"}], "unpaired_electrons_tried_in_either_method": [1], "starts": {"HSE06": 2, "r²SCAN": 8}, "largest_force_ev_per_angstrom": 0.037, "relaxed_positions_of_atoms_that_moved_over_0.15_angstrom": {"O3": [10.38, 1.33, 9.68], "O52": [10.25, 6.86, 10.0], "O66": [10.3, 5.63, 1.45], "O70": [10.3, 9.6, 9.75], "Sn94": [8.39, 7.74, 10.1]}}, {"charge": "0", "unpaired_electrons": 0, "carriers": "some spread over the cell", "bonds_of_the_added_W": "O at 1.72, O at 1.85, O at 1.97, O at 1.98, O at 2.00, O at 2.05 Å", "other_minima": [{"uncorrected_energy_over_this_in_hse06_ev": 0.15, "unpaired_electrons": 2}], "unpaired_electrons_tried_in_either_method": [0, 2], "starts": {"HSE06": 4, "r²SCAN": 10}, "largest_force_ev_per_angstrom": 0.013, "relaxed_positions_of_atoms_that_moved_over_0.15_angstrom": {"O2": [10.55, 9.39, 7.15], "O3": [10.44, 1.29, 9.59], "O10": [1.6, 9.62, 9.32], "O52": [10.3, 6.86, 10.01], "O55": [4.57, 9.77, 8.69], "O66": [10.22, 5.6, 1.38], "O70": [10.33, 9.7, 9.8], "Sn91": [1.26, 7.83, 10.28], "Sn94": [8.39, 7.71, 10.1]}}, {"charge": "−1", "unpaired_electrons": 1, "carriers": "some spread over the cell", "bonds_of_the_added_W": "O at 1.73, O at 1.93, O at 1.99, O at 2.03, O at 2.06, O at 2.09 Å", "atoms_with_most_spin": [{"atom": "W105", "spin": 0.7}], "other_minima": [{"uncorrected_energy_over_this_in_hse06_ev": 0.5, "unpaired_electrons": 3}], "unpaired_electrons_tried_in_either_method": [1, 3], "starts": {"HSE06": 4, "r²SCAN": 11}, "largest_force_ev_per_angstrom": 0.017, "relaxed_positions_of_atoms_that_moved_over_0.15_angstrom": {"O3": [10.39, 1.33, 9.69], "O52": [10.32, 6.84, 10.03], "O66": [10.3, 5.62, 1.48], "O70": [10.23, 9.61, 9.75], "Sn91": [1.26, 7.86, 10.27], "Sn94": [8.44, 7.76, 10.11]}}]}